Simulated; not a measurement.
{"material": "amorphous Al₆₄Y₃₆ oxide", "nominal_atomic_percent": {"Al": 25.6, "O": 60.0, "Y": 14.4}, "how_its_cells_were_made": "The learned potential PET-MAD-S 1.6 cooled 6 melts of about 100 atoms (starting temperature 3400 to 4100 K) at 76 to 91 K/ps, with its pressure corrected to DFT's, to 45% of their starting temperature, and then to 300 K in a few ps. VASP, in r²SCAN+rVV10 without spin, then relaxed each glass's atoms and volume at 0 K. Springs kept the hot anions from pairing. So fast a quench leaves more disorder than a real glass has, and the composition may really crystallise or unmix.", "cell": "Number 6 of 6. One cell's values scatter about the glass's.", "atoms_in_the_cell": {"Al": 26, "O": 60, "Y": 14}, "structure": {"method": "A learned potential's quench, last relaxed in r²SCAN+rVV10 by our DFT code.", "cubic_cell_side_angstrom": 10.67, "positions_angstrom": {"Al": [[2.53, 10.37, 6.98], [2.12, 0.33, 4.25], [9.12, 7.04, 6.2], [9.69, 1.69, 0.24], [8.18, 3.94, 2.07], [6.76, 4.54, 8.06], [9.58, 4.21, 9.84], [5.19, 1.06, 7.9], [2.11, 4.32, 10.29], [8.39, 1.5, 8.49], [7.91, 6.78, 9.38], [5.95, 1.9, 2.67], [1.15, 8.18, 5.39], [7.55, 8.69, 3.82], [4.94, 8.04, 2.11], [0.79, 5.07, 5.33], [0.5, 6.78, 10.57], [4.61, 9.26, 4.72], [4.35, 9.81, 9.71], [3.7, 10.52, 1.71], [0.91, 2.53, 5.12], [1.36, 0.01, 10.23], [3.89, 4.03, 8.27], [6.51, 0.73, 5.24], [8.31, 6.83, 1.38], [8.81, 1.06, 3.29]], "O": [[0.48, 4.97, 10.04], [6.53, 3.34, 1.73], [1.46, 0.89, 6.13], [5.4, 4.18, 9.31], [1.14, 7.5, 9.1], [2.47, 2.14, 4.15], [7.23, 0.73, 2.39], [4.53, 8.19, 8.98], [7.69, 7.65, 5.37], [1.13, 9.46, 4.22], [3.13, 5.49, 9.42], [4.02, 6.72, 1.48], [8.46, 5.56, 2.52], [7.02, 2.55, 8.21], [4.14, 5.09, 4.04], [9.1, 0.09, 7.77], [9.82, 5.49, 5.82], [6.27, 9.86, 4.45], [3.96, 9.2, 3.03], [1.71, 3.8, 6.26], [10.18, 2.52, 6.33], [0.95, 7.18, 1.57], [8.33, 8.46, 2.04], [2.24, 4.1, 1.33], [5.61, 0.48, 9.62], [0.82, 1.65, 10.66], [9.0, 9.87, 3.88], [8.76, 7.28, 7.87], [4.7, 1.32, 1.59], [2.13, 8.69, 6.71], [8.15, 1.26, 5.12], [0.68, 4.02, 3.92], [3.84, 10.58, 8.1], [4.4, 2.53, 7.33], [0.06, 1.31, 4.04], [6.86, 4.59, 6.26], [9.25, 3.41, 0.73], [8.22, 4.92, 9.09], [2.97, 10.22, 0.07], [9.81, 0.84, 1.78], [6.14, 7.57, 3.29], [4.06, 5.18, 6.91], [10.26, 8.4, 6.15], [5.61, 2.03, 4.41], [8.66, 2.89, 3.33], [0.02, 9.65, 0.04], [7.62, 8.73, 9.45], [6.24, 0.15, 6.87], [1.6, 6.57, 4.9], [5.2, 9.24, 0.8], [6.97, 6.57, 0.32], [2.61, 3.1, 9.14], [6.38, 6.41, 8.3], [4.79, 7.98, 5.96], [2.09, 0.3, 2.4], [8.13, 1.11, 10.25], [9.4, 6.91, 10.57], [1.25, 10.64, 8.46], [3.52, 10.49, 5.32], [9.74, 2.6, 9.04]], "Y": [[10.65, 9.35, 2.25], [3.92, 3.35, 5.3], [2.45, 5.81, 2.7], [1.12, 2.36, 2.25], [5.67, 6.16, 5.13], [0.98, 2.18, 8.01], [7.31, 9.94, 0.56], [10.1, 8.9, 8.67], [3.03, 7.06, 7.76], [5.01, 6.35, 10.22], [6.53, 8.54, 7.5], [8.57, 3.55, 5.37], [6.1, 2.43, 10.47], [9.94, 0.04, 5.73]]}}, "density": {"method": "The volume that VASP's r²SCAN+rVV10 gave after the learned potential's quench.", "known_error": "It was 4% from the measured density (root mean square) in 45 oxide glasses and dense films.", "g_per_cm3": 3.97}, "thermal_conductivity": {"method": "Calculated by the harmonic theory of Allen and Feldman, in r²SCAN+rVV10 without spin, by our plane-wave PAW DFT code. That relaxed the cell's atoms again at its volume, to 0.003 eV/Å, and found its force constants by perturbation theory, at 500 eV and Γ. They were interpolated to 4×4×4 wavevectors, with the long-ranged forces of the Born charges. A mode's diffusivity sums its couplings to the others by the heat flux, and we gave that sum's delta function a Gaussian's standard deviation of 1.3 meV, which is four spacings of the lower half of the modes. The modes have Bose–Einstein statistics, and the structure is frozen at every temperature. Anharmonicity, the long free paths of sound waves, any electrons' heat and a film's interfaces are left out.", "known_error": "It usually reads low, and it failed its check on films. For about 55 bulk oxide glasses at room temperature, it gave a median 0.8 of the measured value, and 0.65 to 1.1 for eight in ten. About a quarter of those were measured as diffusivities, which we multiplied by our own heat capacities. For 19 oxide and nitride films the median was 0.8 too, but that range was 0.5 to 1.6, and it predicted the changes between one laboratory's films no better than assuming none. In–Zn and In–Ga–Zn oxides read 0.45 to 0.75, and no oxide of Hf or Zr could be checked. Other temperatures are nearly unchecked, and the cold values can be much lower still, as Si₃N₄'s was at 100 K.", "at_300_k_w_per_m_k": 1.07, "along_x_y_and_z_at_300_k_w_per_m_k": [1.06, 1.07, 1.09], "by_temperature_w_per_m_k": {"100 K": 0.475, "150 K": 0.698, "200 K": 0.865, "250 K": 0.986, "300 K": 1.07, "400 K": 1.18, "500 K": 1.25, "600 K": 1.29}}, "dielectric_response": {"method": "Perturbation theory in r²SCAN+rVV10 by our DFT code, on a shifted 2×2×2 mesh, with the ions' part from the harmonic modes at Γ. One soft mode can dominate that part in a cell.", "known_error": "These weren't themselves checked against measurements. In 356 oxide cells both constants were a median 2% above those of a method in VASP, whose static constant erred by about 25% against measured oxides. That one was 1.6 to 1.8 times too high for five of nine films with much La or Zr, and only 0.4 to 0.6 of the four highest measured constants, those of Nb₂O₅, SrTa₂O₆, LaLuO₃ and a bismuth borate.", "electronic_dielectric_constant": 3.21, "static_dielectric_constant": 13.5, "mean_born_charges_e": {"Al": 2.72, "O": -2.03, "Y": 3.66}}, "run_times": ["r²SCAN+rVV10 relaxation, perturbation theory with a field and Allen–Feldman sums in our DFT code (100 atoms): 392 s on 16 vCPUs (AMD EPYC)."]}